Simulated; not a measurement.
{"formula": "Cu2GeS3", "space_group": "Cc", "property": "relaxed structure and ground state", "method": {"name": "vdW-DF2", "program": "VASP 6.6.1", "in_general": "The crystal is relaxed with density functional theory in VASP, a plane-wave PAW code, using vdW-DF2, a nonlocal van der Waals functional, with spin. DFT starts from a learned potential's guess (PET-MAD or PET-OMat) where that lies near the starting structure, and from the starting structure too where the guess goes far. A few collinear magnetic orders are tried wherever a moment survives, and the relaxation keeps the starting symmetry unless such an order lowers it. All this is at 0 K, for perfectly ordered crystals, without zero-point energy, spin–orbit coupling or a Hubbard U. VASP gives the energies, forces and stresses, and our own optimiser moves the atoms and the cell, with the stress corrected for the finite cutoff."}, "structure": {"cell": {"a": 6.71, "b": 11.702, "c": 6.765, "beta": 109.12}, "sites": [["Cu", "4a", 0, 0.083, 0], ["Cu", "4a", 0.0107, 0.2494, 0.4977], ["Ge", "4a", 0.0221, 0.4124, 0.0162], ["S", "4a", 0.3834, 0.0834, 0.1307], ["S", "4a", 0.3863, 0.2476, 0.6268], ["S", "4a", 0.387, 0.4152, 0.1256]], "relaxed_in": "vdW-DF2", "starting_structure": "a calculated one from the Materials Project", "before_relaxation": {"space_group": "Cc", "cell": {"a": 6.418, "b": 11.203, "c": 6.44, "beta": 109.07}, "sites": [["Cu", "4a", 0, 0.085, 0], ["Cu", "4a", 0.0053, 0.2519, 0.5002], ["Ge", "4a", 0.0206, 0.4126, 0.0192], ["S", "4a", 0.3801, 0.0823, 0.1335], ["S", "4a", 0.3818, 0.2471, 0.6272], ["S", "4a", 0.3846, 0.4156, 0.1247]]}}, "values": {"volume_Å3_per_atom": 20.91, "density_g_per_cm3": 3.92, "formation_energy_eV_per_atom": -0.394, "band_gap_eV": 0.08, "least_direct_gap_eV": 0.1, "magnetic_order": "none"}, "notes_on_the_results": {"notes": ["Relaxed Cu₂GeS₃: space group Cc, 12 atoms in the primitive cell, 20.91 Å³ per atom, 3.92 g/cm³", "Neighbours: Cu1 has 4 S at 2.36 to 2.43 Å [CuS₄ tetrahedron]. Cu2 has 4 S (2 at 2.37, 1 at 2.38 and 1 at 2.42 Å) [CuS₄ tetrahedron]. Ge has 4 S (2 at 2.31, 1 at 2.44 and 1 at 2.47 Å) [GeS₄ tetrahedron, angles 106 to 113°]. S1 has 2 Cu at 2.42 and 2.43 Å and 2 Ge at 2.44 and 2.47 Å. S2 has 1 Ge at 2.31 Å and 3 Cu (1 at 2.37 and 2 at 2.38 Å). S3 has 1 Ge at 2.31 Å and 3 Cu (1 at 2.36, 1 at 2.37 and 1 at 2.39 Å). The shortest Cu–Ge distance is 3.76 Å, Cu–Cu 3.82 Å and Ge–Ge 3.96 Å.", "Formation energy: −0.394 eV per atom, from fcc Cu (space group Fm-3m), Ge (space group Fd-3m) and orthorhombic S₈ (space group Fddd).", "Magnetism: no moments. No lower state came from starting with parallel spins.", "Band gap (vdW-DF2): 0.08 eV, indirect, from a point near k = (0, 0.25, 0) to Γ. At their nearest, the two edges' k-points lie 0.13 Å⁻¹ apart. The least direct gap is 0.10 eV, at a point near k = (0.06, 0.03, 0). Here k is in the reciprocal axes of the conventional cell."]}, "run_times": {"this_calculation": ["VASP, vdW-DF2 single point, 5 runs (12 atoms): from 47 s (3×3×3 k-mesh, spin-polarised, light settings) to 4.5 min (192 k-points) on 16 vCPUs, summing to 11 min.", "The learned potential PET-OMat, finite-difference Hessian to precondition DFT's relaxation (12 atoms): 8 s on 4 vCPUs (AMD EPYC).", "VASP, vdW-DF2 relaxation (12 atoms, 36 k-points, 3 steps): 3.3 min on 16 vCPUs (AMD EPYC).", "VASP, vdW-DF2 single point with band energies (12 atoms, 192 k-points, bands at 200 k-points): 8.8 min on 16 vCPUs (AMD EPYC).", "Together these used 6.3 vCPU-hours."]}}